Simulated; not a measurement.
{"molecule": "ReO2(OH)", "what": "The cross section and rate for the ionisation of hydroxodioxorhenium by electrons, with its polarisability, in the gas", "formula": "HO3Re", "ligands": {"OH": "hydroxo"}, "about": "Each species is calculated as one molecule in vacuum, in its lowest form found. Molecules are chosen to fill series, and some have never been made.", "series": ["The ions of MO2(OH), in the gas", "The ions of ReO2X, in the gas", "The ions of ReOₙ(OH), in the gas"], "method": {"structure": "The lowest form found of the neutral, a singlet, from starts that the learned potential OrbMol-v2 proposed. It was relaxed in ωB97X-D3(BJ), in PySCF.", "cross_section": "The binary-encounter-Bethe (BEB) model of Kim and Rudd (Phys. Rev. A 50, 3954), a formula with no fitted constant, on the binding and kinetic energies of Hartree–Fock orbitals from PySCF 2.15.1. Those are in def2-TZVP. The level with the largest share (99%) of the orbital that ωB97X-D3(BJ)'s ion lacks is moved to ωB97M-V's vertical ionisation energy, as is any that lies above that, and the others keep Hartree–Fock's energies, which are often too deep. The rates depend strongly on those levels, so they're rougher than the peak. It's the total over all the ions that a collision gives, but leaves out excitation followed by autoionisation. Orbitals of like energies are listed together. Atoms beyond Ne have that basis uncontracted, and SBKJC core potentials, after Huo and Kim (Chem. Phys. Lett. 319, 576). Ionisation from those cores is left out.", "on_G₀W₀'s_levels": "The same sum, on ωB97X-D3(BJ)'s orbitals in that basis, with their binding energies from PySCF's G₀W₀ (density-fitted, by analytic continuation), and with no level moved. Each estimates a band of the photoelectron spectrum, without spin–orbit coupling, though beyond about 20 eV a real band often breaks up into satellites. Levels that DFT puts deeper than 40 eV only keep DFT's energies, and are marked so. A level's make-up is Löwdin's, in the free atoms' orbitals.", "dipole_and_polarisability": "ωB97M-V without its VV10 term, in PySCF, with all electrons in x2c-TZVPPall and diffuse functions. The polarisability is the electronic part alone, from the dipole in small static fields."}, "checks_against_measurements": ["On 1 measured peak cross section of a transition metal's compound, BEB on Hartree–Fock's levels is off by 0.30 Å² (2.0%), but that is too few to judge. BEB on G₀W₀'s levels is off by 9.7%.", "The rates, and the cross sections away from the peak, aren't checked.", "On 23 measured first photoelectron bands of transition metals' compounds (mostly closed shells), G₀W₀ is off by a mean of 0.25 eV (2.6%) and at most 0.7 eV, which passes the limit of 5% that was set beforehand. Their deeper levels aren't checked.", "On 16 measured polarisabilities (of hydrides, halides, three metallocenes and OsO4), ωB97M-V is off by a mean of 0.31 Å³ (3.6%), which passes the limit of 6% that was set beforehand, as do its trends. It had no case like this one, so this counts as unchecked."], "doubts": ["Some of these results are doubtful; see the notes after them."], "vertical_ionisation_energy_eV": {"ωB97M-V": 9.78, "PBE0-D3(BJ)": 9.59, "r²SCAN-D4": 9.42, "B2GP-PLYP-D3(BJ)": 9.91, "CCSD(T)": 9.59}, "Hartree–Fock_orbitals_[binding_eV,kinetic_eV,electrons]": [[11.0, 43.3, 2, "moved to the ionisation energy"], [13.8, 63.3, 2], [13.9, 54.6, 2], [14.7, 62.5, 2], [15.4, 51.5, 2], [16.1, 64.7, 2], [16.3, 54.8, 2], [17.4, 60.5, 2], [18.1, 57.6, 2], [21.4, 53.8, 2], [34.9, 81.9, 4], [37.9, 74.5, 2], [61.9, 53.6, 4], [62.7, 52.7, 2], [104.8, 39.9, 2], [561.1, 794.6, 6]], "BEB_cross_section_Å²": {"10 eV": 0.0248, "12 eV": 0.262, "15 eV": 0.698, "20 eV": 2.19, "30 eV": 4.79, "50 eV": 7.25, "70 eV": 8.1, "100 eV": 8.33, "200 eV": 7.2, "500 eV": 4.53, "1000 eV": 2.83}, "its_peak": {"eV": 94, "Å²": 8.34}, "BEB_rate_coefficient_for_Maxwellian_electrons_m³_per_s": {"kT = 2 eV": {"value": 1.4e-16, "with_the_methods'_highest_and_lowest_ionisation_energies": [1.3e-16, 1.7e-16]}, "kT = 3 eV": {"value": 1.1e-15, "with_the_methods'_highest_and_lowest_ionisation_energies": [1.1e-15, 1.3e-15]}, "kT = 5 eV": {"value": 8.1e-15, "with_the_methods'_highest_and_lowest_ionisation_energies": [7.9e-15, 8.7e-15]}, "kT = 10 eV": {"value": 4.7e-14, "with_the_methods'_highest_and_lowest_ionisation_energies": [4.7e-14, 4.9e-14]}}, "on_G₀W₀'s_levels": {"G₀W₀_levels_[binding_eV,kinetic_eV,electrons,make-up]": [[9.4, 40.3, 2, "60% Re 5d, 28% Re 6s"], [12.2, 65.9, 2, "98% O 2p"], [12.9, 58.4, 2, "93% O 2p"], [13.0, 64.9, 2, "91% O 2p"], [14.1, 66.3, 2, "82% O 2p"], [14.3, 53.7, 2, "61% O 2p, 38% Re 5d"], [14.7, 54.9, 2, "74% O 2p, 26% Re 5d"], [15.2, 60.7, 2, "67% O 2p, 23% Re 5d"], [15.9, 57.6, 2, "63% O 2p, 29% Re 5d"], [19.5, 55.1, 2, "68% O 2p"], [29.0, 84.7, 2, "83% O 2s"], [29.6, 81.9, 2, "80% O 2s"], [32.6, 75.3, 2, "75% O 2s"], [54.7, 54.2, 2, "99% Re 5p", "DFT's"], [56.0, 53.0, 4, "95% Re 5p", "DFT's"], [93.7, 40.4, 2, "97% Re 5s", "DFT's"], [524.6, 793.9, 6, "100% O 1s", "DFT's"]], "BEB_cross_section_Å²": {"10 eV": 0.081, "12 eV": 0.356, "15 eV": 1.14, "20 eV": 3.16, "30 eV": 6.09, "50 eV": 8.79, "70 eV": 9.66, "100 eV": 9.79, "200 eV": 8.32, "500 eV": 5.18, "1000 eV": 3.21}, "its_peak": {"eV": 88, "Å²": 9.83}, "BEB_rate_coefficient_for_Maxwellian_electrons_m³_per_s": {"kT = 2 eV": 2.1e-16, "kT = 3 eV": 1.7e-15, "kT = 5 eV": 1.1e-14, "kT = 10 eV": 6.2e-14}, "agreement": "Its first level, at 9.38 eV, is 3% below ωB97M-V's vertical ionisation energy without its spin–orbit shift. Its peak is 18% above that on Hartree–Fock's levels, and its rate at kT = 3 eV is 50% above theirs."}, "in_ωB97M-V": {"dipole_moment_D": 3.82, "mean_polarisability_Å³": 7.17}, "atoms_in_ωB97X-D3(BJ)_Å": "Re 0.000 0.000 0.000; O -1.447 -0.147 -0.840; O -0.156 0.594 1.562; O 1.661 -0.439 -0.672; H 1.929 -0.787 -1.527", "notes_on_the_results": {"doubts": ["In the reference determinant of B2GP-PLYP-D3(BJ), ReO2(OH)⁺ at the neutral's structure is a mixture of spins (⟨S²⟩ is 1.01, against 0.75 for a pure doublet), which makes B2GP-PLYP-D3(BJ) less sure."]}, "run_times": ["ωB97X-D3(BJ) relaxations of a neutral species, with its vibrations, and its single points in four functionals and with spin–orbit coupling, and its ions at that structure, its Hartree–Fock orbitals and its dipole in small fields, in PySCF (5 atoms): 567 s on 4 vCPUs (AMD EPYC).", "ωB97X-D3(BJ) single points of a neutral and its cation, with the neutral's Hartree–Fock orbitals and G0W0 levels, in PySCF (5 atoms): 24 s on 4 vCPUs (AMD EPYC)."]}